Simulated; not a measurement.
{"formula": "BN", "space_group": "P6_3/mmc", "property": "barrier to an ion's migration", "of": {"ion": "N", "charge": -3, "mechanism": "interstitial", "path": "the easiest"}, "method": {"name": "a search for hops in the learned potential PET-MAD, which gave no path to be calculated in r²SCAN+rVV10", "program": "UPET 0.3.1 and ASE 3.30", "known_error": "For insulators' own interstitials we have compared only four barriers with measurements, and plain r²SCAN was 0.2 to 0.4 eV too low for F in three fluorites, and 0.06 for Ag in AgBr."}, "notes": ["Within one search, any second potential only recalculates the energies, with no atom moved, and its figures aren't given here.", "The remaining notes are on the crystal's structure and ground state.", "The gap in r²SCAN+rVV10 is typically 20 to 30% too narrow, by our tests."], "structure": {"cell": {"a": 2.499, "c": 7.006}, "sites": [["B", "2c", "1/3", "2/3", 0.25], ["N", "2b", 0, 0, 0.25]], "relaxed_in": "r²SCAN+rVV10", "starting_structure": "a calculated one from the Materials Project"}, "values": {"barrier_eV": null}, "ground_state": {"method": "r²SCAN+rVV10", "program": "dft", "energy_above_hull_meV_per_atom": 14, "magnetic_order": "none"}, "notes_on_the_results": {"notes": ["No barrier is given, since the perfect crystal is unstable in the learned potential PET-MAD: relaxed from small random shifts, its atoms end up to 0.7 Å from their sites, and its energy falls by 6 meV per atom, which is too far for the search to follow hops between those sites. That rests on structures that the potential relaxed and DFT didn't.", "The remaining notes are on the crystal's structure and ground state.", "The crystal lies 14 meV per atom above another structure of this formula, a measured one (COD 9008997) in space group P6_3/mmc too but with its atoms arranged differently."]}, "run_times": {"this_property": ["The learned potential PET-MAD, relaxations and nudged elastic bands for an interstitial's hops, unfinished (49 atoms): 30 s on 16 vCPUs (AMD EPYC)."]}}